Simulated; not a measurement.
{"material": "amorphous Si₁O₁.₄₅N₀.₃₆ on Ga₂AsP", "family": "amorphous insulators on silicon, germanium and other cubic channels", "design": {"channel": "Ga2AsP", "host": "Si", "guest": null, "share": 0.2, "nitrogen": 0.2}, "what": "one periodic stack of amorphous Si₁O₁.₄₅N₀.₃₆ and Ga₂AsP(001), with two interfaces", "formula": "Ga48As20N20O84P20Si51", "method": "A stack is periodic, with two abrupt interfaces on Ga₂AsP(001), and has no native oxide, interlayer, hydrogen or fixed charge. Both of the channel's faces end in Ga. The insulator has just enough extra anions to take the electrons of the faces' cut bonds. The channel is an unstrained, ordered cell of eight atoms, and not a random alloy. The insulator was melted and quenched between the faces by the learned potential PET-MAD, with every mass set to 25 u, under restraints that keep the channel whole, its back bonds free of anions, the anions apart and the film unpolarised. Then r²SCAN relaxed it for up to about eight steps at one k-point, with the channel's inner planes held, and lined up the two sides by the potentials at their atoms. The insulator's edges are medians over 6 cells of the glass alone, which PET-MAD quenched and r²SCAN relaxed. They are from PBE0 with 1/ε∞ of exact exchange, in one snapshot of PET-MAD's zero-point and 300 K vibrations. The channel's edges are HSE06's at r²SCAN's lattice, with the valence edge raised as spin–orbit coupling raises r²SCAN's. The code is our DFT code, but for the channel's lattice and spin–orbit shift and the glass's ε∞, which are VASP's.", "check_against_measurements": {"summary": "This method failed its check, against internal photoemission from one group on 12 channels and photoemission from seven groups on silicon. Between channels, a change in the insulator's conduction edge over the channel's valence edge was 0.68 eV off (root mean square), where 0.5 was allowed and predicting no change gives 0.70. A change of insulator was 0.69 eV off for electrons, against 0.64, and 0.87 for holes, against 0.92. Without silica, both were about twice as far off as predicting no change. Against internal photoemission, the conduction edges of insulators other than silica lay 0.5 eV too low on silicon, on average, and 0.5 eV too high on germanium. Barriers for holes were 0.7 eV too high on average, and Al₂O₃'s and HfO₂'s on silicon 0.9 to 2.3 eV too high. Nine of the alloy channels weren't compared, SiGe among them. The channel's gap, which the barrier for electrons subtracts, is unchecked, as are the density, the permittivity and the bonds.", "properties": {}}, "caveats": ["The potential feels no long-range field, and it sets where the ions near the interface end up, and so the interface's dipole. Melting eight pairs again in r²SCAN moved their mean barriers by up to 0.7 eV, and the standard errors leave that out.", "A stack has a gap if r²SCAN gives it over 0.3 eV at its one k-point. The others are averaged in, and the mean is unsound if they are the majority.", "By our own rule, a cell is partly crystallised if its cations' strongest Bragg peak is over half a perfect crystal's. Glassy ones have 0.15 to 0.4 of it, and some lie between.", "The hybrid's gaps of these glasses can miss those of real films by about 2 eV either way. Silica's is 9.9 eV against a measured 8.9 (Afanas'ev and Stesmans, 2000)."], "this_stack": {"electron_barrier_ev": 3.458, "hole_barrier_ev": 2.122, "r2scan_gap_at_one_k_point_ev": 0.673}, "mean_of_all_stacks": {"electron_barrier_ev": 3.496, "hole_barrier_ev": 2.09, "percent_with_a_gap": 60.0}, "partly_crystallised": false, "strongest_bragg_peak_of_the_cations": 0.186, "mean_atom_of_the_channel_faces": {"bonds_to_insulator_anions": 1.812, "bonds_to_insulator_cations": 0.062, "bonds_along_the_face": 0.0, "share_with_under_four_bonds": 0.188}, "largest_force_left_ev_angstrom": 0.083, "quench_ps": 13.8, "structure_from_learned_potential": {"lattice_angstrom": [[11.115, 0.0, 0.0], [0.0, 11.115, 0.0], [0.0, 0.0, 32.663]], "sites_fractional": [["Ga", 0.0201, 0.9818, 0.4207], ["Ga", 0.2202, 0.2337, 0.4082], ["Ga", 0.9731, 0.4852, 0.4278], ["Ga", 0.2889, 0.794, 0.4278], ["Ga", 0.5268, 0.0206, 0.4198], ["Ga", 0.7417, 0.2278, 0.4213], ["Ga", 0.5248, 0.5061, 0.4336], ["Ga", 0.7082, 0.719, 0.4236], ["P", 0.117, 0.3919, 0.3813], ["As", 0.3831, 0.1295, 0.3784], ["P", 0.1468, 0.8741, 0.3793], ["As", 0.3837, 0.6252, 0.3901], ["P", 0.634, 0.3791, 0.3841], ["As", 0.8784, 0.107, 0.3802], ["P", 0.6245, 0.8717, 0.382], ["As", 0.8667, 0.6244, 0.3826], ["Ga", 0.0001, 0.2472, 0.3399], ["Ga", 0.2501, 0.0038, 0.3368], ["Ga", 0.0061, 0.7492, 0.3408], ["Ga", 0.2519, 0.5103, 0.3416], ["Ga", 0.5135, 0.2618, 0.3394], ["Ga", 0.7442, 0.9948, 0.3385], ["Ga", 0.5012, 0.7445, 0.341], ["Ga", 0.7452, 0.4998, 0.3388], ["P", 0.125, 0.125, 0.2978], ["As", 0.375, 0.375, 0.2978], ["P", 0.125, 0.625, 0.2978], ["As", 0.375, 0.875, 0.2978], ["P", 0.625, 0.125, 0.2978], ["As", 0.875, 0.375, 0.2978], ["P", 0.625, 0.625, 0.2978], ["As", 0.875, 0.875, 0.2978], ["Ga", 0.0044, 0.0, 0.2552], ["Ga", 0.2456, 0.25, 0.2552], ["Ga", 0.0044, 0.5, 0.2552], ["Ga", 0.2456, 0.75, 0.2552], ["Ga", 0.5044, 0.0, 0.2552], ["Ga", 0.7456, 0.25, 0.2552], ["Ga", 0.5044, 0.5, 0.2552], ["Ga", 0.7456, 0.75, 0.2552], ["P", 0.125, 0.375, 0.2127], ["As", 0.375, 0.125, 0.2127], ["P", 0.125, 0.875, 0.2127], ["As", 0.375, 0.625, 0.2127], ["P", 0.625, 0.375, 0.2127], ["As", 0.875, 0.125, 0.2127], ["P", 0.625, 0.875, 0.2127], ["As", 0.875, 0.625, 0.2127], ["Ga", 0.0044, 0.25, 0.1701], ["Ga", 0.2456, 0.0, 0.1701], ["Ga", 0.0044, 0.75, 0.1701], ["Ga", 0.2456, 0.5, 0.1701], ["Ga", 0.5044, 0.25, 0.1701], ["Ga", 0.7456, 0.0, 0.1701], ["Ga", 0.5044, 0.75, 0.1701], ["Ga", 0.7456, 0.5, 0.1701], ["P", 0.125, 0.125, 0.1276], ["As", 0.375, 0.375, 0.1276], ["P", 0.125, 0.625, 0.1276], ["As", 0.375, 0.875, 0.1276], ["P", 0.625, 0.125, 0.1276], ["As", 0.875, 0.375, 0.1276], ["P", 0.625, 0.625, 0.1276], ["As", 0.875, 0.875, 0.1276], ["Ga", 0.0083, 0.9957, 0.0852], ["Ga", 0.2457, 0.2462, 0.0845], ["Ga", 0.0018, 0.5087, 0.0817], ["Ga", 0.2394, 0.7525, 0.0855], ["Ga", 0.5031, 0.0023, 0.0856], ["Ga", 0.7457, 0.2486, 0.085], ["Ga", 0.5074, 0.5004, 0.0859], ["Ga", 0.7549, 0.7457, 0.0805], ["P", 0.1255, 0.3723, 0.0402], ["As", 0.3749, 0.123, 0.0424], ["P", 0.1374, 0.888, 0.0412], ["As", 0.3715, 0.6253, 0.0466], ["P", 0.63, 0.3804, 0.0429], ["As", 0.8683, 0.1081, 0.0423], ["P", 0.6237, 0.8784, 0.0423], ["As", 0.8905, 0.6327, 0.0297], ["Ga", 0.9699, 0.264, 0.0081], ["Ga", 0.2882, 0.9783, 0.9937], ["Ga", 0.0373, 0.7967, 0.9868], ["Ga", 0.2758, 0.4831, 0.003], ["Ga", 0.5088, 0.2483, 0.0039], ["Ga", 0.6952, 0.0338, 0.999], ["Ga", 0.4809, 0.7664, 0.0052], ["Ga", 0.7774, 0.4604, 0.9971], ["Si", 0.6447, 0.6365, 0.5144], ["O", 0.3376, 0.719, 0.8927], ["O", 0.8932, 0.3665, 0.8981], ["O", 0.0312, 0.5044, 0.8415], ["O", 0.3703, 0.3764, 0.5879], ["O", 0.2398, 0.3085, 0.9146], ["Si", 0.3119, 0.1316, 0.7588], ["N", 0.6775, 0.4297, 0.866], ["O", 0.2222, 0.5532, 0.7981], ["Si", 0.6917, 0.5781, 0.7352], ["O", 0.9056, 0.3177, 0.4405], ["N", 0.5557, 0.6238, 0.8954], ["O", 0.7617, 0.4526, 0.7299], ["O", 0.8741, 0.8799, 0.7911], ["O", 0.2311, 0.0565, 0.9483], ["O", 0.3316, 0.4263, 0.7379], ["Si", 0.0214, 0.0614, 0.8426], ["Si", 0.0262, 0.3471, 0.5426], ["N", 0.9225, 0.2736, 0.7364], ["O", 0.6367, 0.0138, 0.6848], ["Si", 0.2713, 0.9952, 0.5787], ["Si", 0.6776, 0.8666, 0.902], ["O", 0.2854, 0.9855, 0.7589], ["O", 0.9278, 0.9761, 0.5475], ["N", 0.8508, 0.3219, 0.9739], ["O", 0.5313, 0.8622, 0.9006], ["O", 0.5991, 0.5741, 0.7724], ["O", 0.995, 0.7343, 0.7156], ["Si", 0.0762, 0.2765, 0.7452], ["Si", 0.5343, 0.4901, 0.8717], ["Si", 0.1384, 0.4466, 0.8152], ["N", 0.6389, 0.1187, 0.4498], ["O", 0.5861, 0.5122, 0.5324], ["Si", 0.5911, 0.3823, 0.5116], ["Si", 0.8705, 0.3924, 0.704], ["O", 0.5812, 0.7439, 0.5399], ["Si", 0.7956, 0.4749, 0.8966], ["Si", 0.4853, 0.6296, 0.7964], ["O", 0.7609, 0.2699, 0.8104], ["O", 0.6245, 0.6786, 0.6151], ["O", 0.7508, 0.1122, 0.7514], ["O", 0.4605, 0.5222, 0.83], ["O", 0.0456, 0.9583, 0.7398], ["O", 0.1342, 0.3274, 0.5746], ["O", 0.2023, 0.8983, 0.8897], ["O", 0.9698, 0.8211, 0.6034], ["Si", 0.7767, 0.2558, 0.545], ["O", 0.1056, 0.9699, 0.8157], ["O", 0.7407, 0.2099, 0.8946], ["O", 0.3113, 0.9662, 0.5315], ["Si", 0.8666, 0.8571, 0.8396], ["N", 0.9909, 0.601, 0.4682], ["O", 0.0482, 0.9149, 0.6665], ["O", 0.2926, 0.299, 0.5198], ["Si", 0.6876, 0.2778, 0.8537], ["O", 0.7318, 0.3411, 0.5057], ["O", 0.9227, 0.1086, 0.4807], ["O", 0.6382, 0.1737, 0.6316], ["Si", 0.2728, 0.2842, 0.5692], ["O", 0.5406, 0.9852, 0.5089], ["Si", 0.2769, 0.5564, 0.7519], ["O", 0.6275, 0.612, 0.6919], ["O", 0.8759, 0.5924, 0.8913], ["O", 0.7344, 0.3262, 0.5846], ["N", 0.9275, 0.9684, 0.8701], ["Si", 0.3426, 0.3956, 0.9329], ["Si", 0.0928, 0.8263, 0.6297], ["N", 0.1129, 0.1336, 0.8763], ["O", 0.7891, 0.6756, 0.7511], ["Si", 0.2266, 0.0378, 0.8997], ["N", 0.6502, 0.8884, 0.7646], ["Si", 0.843, 0.1988, 0.7766], ["Si", 0.4724, 0.7436, 0.8778], ["O", 0.554, 0.2263, 0.848], ["O", 0.9427, 0.7337, 0.8388], ["O", 0.9697, 0.5015, 0.6914], ["Si", 0.8664, 0.91, 0.5882], ["Si", 0.5751, 0.5799, 0.6468], ["Si", 0.4026, 0.9975, 0.4951], ["O", 0.7231, 0.1251, 0.5334], ["O", 0.1982, 0.7466, 0.4704], ["O", 0.0112, 0.7231, 0.5282], ["O", 0.0696, 0.3111, 0.4956], ["O", 0.3953, 0.3496, 0.9775], ["Si", 0.1419, 0.0089, 0.7701], ["Si", 0.9974, 0.224, 0.465], ["Si", 0.9759, 0.8781, 0.7071], ["Si", 0.9052, 0.9686, 0.4994], ["N", 0.5727, 0.9301, 0.6057], ["N", 0.5012, 0.7588, 0.8249], ["Si", 0.9335, 0.6002, 0.5178], ["Si", 0.5966, 0.8808, 0.8147], ["N", 0.7161, 0.8581, 0.8511], ["Si", 0.6256, 0.8017, 0.5858], ["Si", 0.417, 0.2684, 0.4971], ["O", 0.7454, 0.9768, 0.9268], ["Si", 0.8956, 0.9899, 0.9213], ["O", 0.3565, 0.1956, 0.7173], ["O", 0.9232, 0.1297, 0.9343], ["O", 0.4491, 0.4044, 0.8995], ["N", 0.1589, 0.1623, 0.7653], ["O", 0.7905, 0.623, 0.52], ["Si", 0.2948, 0.3231, 0.7052], ["Si", 0.6576, 0.0242, 0.6341], ["Si", 0.207, 0.7628, 0.9095], ["O", 0.7644, 0.9392, 0.4882], ["Si", 0.2252, 0.238, 0.8716], ["O", 0.2754, 0.5163, 0.9482], ["Si", 0.7085, 0.9923, 0.7266], ["O", 0.8039, 0.0048, 0.6201], ["O", 0.403, 0.1714, 0.7939], ["O", 0.0813, 0.3929, 0.7745], ["O", 0.1489, 0.3107, 0.7029], ["Si", 0.9955, 0.6259, 0.8654], ["N", 0.8257, 0.8965, 0.7135], ["O", 0.3925, 0.9205, 0.4515], ["N", 0.6191, 0.6319, 0.4609], ["O", 0.1821, 0.5924, 0.7169], ["O", 0.5239, 0.0004, 0.8286], ["N", 0.4905, 0.3794, 0.4701], ["O", 0.9555, 0.8971, 0.9522], ["O", 0.9731, 0.4816, 0.5433], ["N", 0.9923, 0.8833, 0.4669], ["Si", 0.057, 0.744, 0.4806], ["Si", 0.8471, 0.2531, 0.9269], ["Si", 0.4538, 0.1248, 0.8378], ["O", 0.2835, 0.1412, 0.5829], ["O", 0.8067, 0.3374, 0.6624], ["O", 0.3439, 0.3499, 0.6607], ["O", 0.9438, 0.1372, 0.8075], ["O", 0.724, 0.5141, 0.9412], ["N", 0.3353, 0.1228, 0.8712], ["Si", 0.4289, 0.4243, 0.6307], ["O", 0.3979, 0.8721, 0.9754], ["O", 0.4266, 0.5695, 0.6404], ["O", 0.7652, 0.8202, 0.5718], ["Si", 0.6906, 0.3103, 0.6322], ["O", 0.1124, 0.6732, 0.8877], ["O", 0.7241, 0.7545, 0.9303], ["Si", 0.6666, 0.0482, 0.4958], ["O", 0.1037, 0.6855, 0.6483], ["O", 0.1004, 0.1505, 0.4367], ["Si", 0.6381, 0.6393, 0.9385], ["O", 0.2141, 0.3404, 0.8371], ["O", 0.172, 0.7578, 0.9572], ["O", 0.9208, 0.2498, 0.5491], ["O", 0.386, 0.1362, 0.4775], ["Si", 0.0596, 0.6234, 0.692], ["O", 0.5696, 0.6453, 0.9806], ["N", 0.5833, 0.4214, 0.6373], ["O", 0.3878, 0.6476, 0.7596], ["N", 0.2038, 0.8942, 0.6034], ["O", 0.5226, 0.2658, 0.5325], ["Si", 0.7885, 0.8181, 0.7569], ["O", 0.6073, 0.1474, 0.975]]}, "structure_after_r2scan": {"lattice_angstrom": [[11.115, 0.0, 0.0], [0.0, 11.115, 0.0], [0.0, 0.0, 32.663]], "sites_fractional": [["Ga", 0.0177, 0.9824, 0.4227], ["Ga", 0.2184, 0.2336, 0.411], ["Ga", 0.9691, 0.4852, 0.4298], ["Ga", 0.2844, 0.7928, 0.4298], ["Ga", 0.5239, 0.0211, 0.4222], ["Ga", 0.7397, 0.2282, 0.4238], ["Ga", 0.5209, 0.505, 0.4355], ["Ga", 0.7058, 0.7167, 0.4255], ["P", 0.1162, 0.3914, 0.3829], ["As", 0.38, 0.1289, 0.38], ["P", 0.1445, 0.8746, 0.3806], ["As", 0.3816, 0.6262, 0.3912], ["P", 0.6316, 0.3784, 0.3855], ["As", 0.877, 0.1079, 0.3819], ["P", 0.6231, 0.8719, 0.3837], ["As", 0.8642, 0.6231, 0.3834], ["Ga", 0.0001, 0.2467, 0.3408], ["Ga", 0.2489, 0.0032, 0.3375], ["Ga", 0.0053, 0.7487, 0.3415], ["Ga", 0.2513, 0.5097, 0.3422], ["Ga", 0.5117, 0.2603, 0.3403], ["Ga", 0.7436, 0.9943, 0.3394], ["Ga", 0.5008, 0.7447, 0.3417], ["Ga", 0.743, 0.4981, 0.3393], ["P", 0.125, 0.125, 0.2978], ["As", 0.375, 0.375, 0.2978], ["P", 0.125, 0.625, 0.2978], ["As", 0.375, 0.875, 0.2978], ["P", 0.625, 0.125, 0.2978], ["As", 0.875, 0.375, 0.2978], ["P", 0.625, 0.625, 0.2978], ["As", 0.875, 0.875, 0.2978], ["Ga", 0.0044, 0.0, 0.2552], ["Ga", 0.2456, 0.25, 0.2552], ["Ga", 0.0044, 0.5, 0.2552], ["Ga", 0.2456, 0.75, 0.2552], ["Ga", 0.5044, 0.0, 0.2552], ["Ga", 0.7456, 0.25, 0.2552], ["Ga", 0.5044, 0.5, 0.2552], ["Ga", 0.7456, 0.75, 0.2552], ["P", 0.125, 0.375, 0.2127], ["As", 0.375, 0.125, 0.2127], ["P", 0.125, 0.875, 0.2127], ["As", 0.375, 0.625, 0.2127], ["P", 0.625, 0.375, 0.2127], ["As", 0.875, 0.125, 0.2127], ["P", 0.625, 0.875, 0.2127], ["As", 0.875, 0.625, 0.2127], ["Ga", 0.0044, 0.25, 0.1701], ["Ga", 0.2456, 0.0, 0.1701], ["Ga", 0.0044, 0.75, 0.1701], ["Ga", 0.2456, 0.5, 0.1701], ["Ga", 0.5044, 0.25, 0.1701], ["Ga", 0.7456, 0.0, 0.1701], ["Ga", 0.5044, 0.75, 0.1701], ["Ga", 0.7456, 0.5, 0.1701], ["P", 0.125, 0.125, 0.1276], ["As", 0.375, 0.375, 0.1276], ["P", 0.125, 0.625, 0.1276], ["As", 0.375, 0.875, 0.1276], ["P", 0.625, 0.125, 0.1276], ["As", 0.875, 0.375, 0.1276], ["P", 0.625, 0.625, 0.1276], ["As", 0.875, 0.875, 0.1276], ["Ga", 0.005, 0.999, 0.0855], ["Ga", 0.2451, 0.2459, 0.0848], ["Ga", 0.0021, 0.5082, 0.0819], ["Ga", 0.237, 0.7538, 0.0864], ["Ga", 0.5029, 0.0032, 0.0853], ["Ga", 0.7456, 0.2471, 0.0846], ["Ga", 0.5067, 0.5012, 0.0864], ["Ga", 0.7549, 0.746, 0.0806], ["P", 0.123, 0.3707, 0.0415], ["As", 0.3703, 0.1204, 0.0427], ["P", 0.1336, 0.8884, 0.0433], ["As", 0.3674, 0.6245, 0.0485], ["P", 0.6277, 0.3805, 0.0439], ["As", 0.862, 0.1031, 0.0417], ["P", 0.6244, 0.8783, 0.0432], ["As", 0.8896, 0.633, 0.0305], ["Ga", 0.9664, 0.261, 0.0094], ["Ga", 0.2803, 0.9711, 0.9946], ["Ga", 0.0325, 0.7964, 0.9892], ["Ga", 0.273, 0.4815, 0.0054], ["Ga", 0.5049, 0.2484, 0.0058], ["Ga", 0.6904, 0.0268, 0.9959], ["Ga", 0.4795, 0.7644, 0.0083], ["Ga", 0.7735, 0.4629, 0.9988], ["Si", 0.6392, 0.6353, 0.5163], ["O", 0.3275, 0.7204, 0.894], ["O", 0.8851, 0.37, 0.9016], ["O", 0.0277, 0.5085, 0.8466], ["O", 0.3627, 0.3698, 0.5916], ["O", 0.2322, 0.3064, 0.9197], ["Si", 0.3032, 0.1318, 0.7624], ["N", 0.6668, 0.4281, 0.8691], ["O", 0.2101, 0.5546, 0.8004], ["Si", 0.6851, 0.5789, 0.7368], ["O", 0.9014, 0.3186, 0.4428], ["N", 0.545, 0.6235, 0.8985], ["O", 0.7572, 0.4542, 0.732], ["O", 0.8674, 0.8786, 0.7951], ["O", 0.222, 0.0544, 0.951], ["O", 0.3236, 0.4252, 0.7433], ["Si", 0.0125, 0.0656, 0.8457], ["Si", 0.0201, 0.3497, 0.545], ["N", 0.9139, 0.2733, 0.7393], ["O", 0.6343, 0.0117, 0.6869], ["Si", 0.2608, 0.9918, 0.5795], ["Si", 0.6675, 0.8675, 0.9051], ["O", 0.2841, 0.9853, 0.7658], ["O", 0.9244, 0.9762, 0.55], ["N", 0.8457, 0.3239, 0.9771], ["O", 0.5214, 0.8618, 0.9034], ["O", 0.5902, 0.5722, 0.7736], ["O", 0.981, 0.7238, 0.7153], ["Si", 0.0671, 0.2741, 0.7486], ["Si", 0.5244, 0.4904, 0.8737], ["Si", 0.1306, 0.4476, 0.819], ["N", 0.6354, 0.1198, 0.4522], ["O", 0.579, 0.5117, 0.5346], ["Si", 0.5839, 0.3824, 0.5133], ["Si", 0.8628, 0.3895, 0.7056], ["O", 0.5756, 0.7429, 0.5419], ["Si", 0.7857, 0.476, 0.8983], ["Si", 0.4781, 0.6298, 0.7978], ["O", 0.7518, 0.2696, 0.8135], ["O", 0.6235, 0.6751, 0.6165], ["O", 0.741, 0.1133, 0.7545], ["O", 0.4519, 0.5239, 0.8321], ["O", 0.0536, 0.9287, 0.7453], ["O", 0.1274, 0.3274, 0.5772], ["O", 0.1898, 0.8986, 0.8924], ["O", 0.962, 0.8212, 0.6072], ["Si", 0.7702, 0.2573, 0.5469], ["O", 0.0974, 0.9726, 0.8202], ["O", 0.7352, 0.2105, 0.8975], ["O", 0.3074, 0.9642, 0.5331], ["Si", 0.8598, 0.8605, 0.8435], ["N", 0.9829, 0.6016, 0.4705], ["O", 0.0495, 0.9091, 0.6701], ["O", 0.2866, 0.2952, 0.5223], ["Si", 0.6785, 0.2766, 0.8564], ["O", 0.725, 0.3417, 0.5077], ["O", 0.9192, 0.1113, 0.4835], ["O", 0.631, 0.1707, 0.6339], ["Si", 0.2649, 0.2809, 0.5714], ["O", 0.5366, 0.9862, 0.5112], ["Si", 0.2676, 0.5567, 0.7545], ["O", 0.6217, 0.6125, 0.6935], ["O", 0.862, 0.5955, 0.8922], ["O", 0.726, 0.3254, 0.5868], ["N", 0.9177, 0.9739, 0.8739], ["Si", 0.335, 0.397, 0.9355], ["Si", 0.088, 0.8226, 0.6316], ["N", 0.1033, 0.1368, 0.8801], ["O", 0.7798, 0.6768, 0.7548], ["Si", 0.2166, 0.038, 0.9021], ["N", 0.6457, 0.8906, 0.7674], ["Si", 0.8339, 0.1999, 0.7792], ["Si", 0.4638, 0.7437, 0.8795], ["O", 0.5456, 0.223, 0.8524], ["O", 0.9449, 0.7431, 0.8447], ["O", 0.9644, 0.4941, 0.6922], ["Si", 0.8608, 0.9099, 0.5901], ["Si", 0.5707, 0.5783, 0.648], ["Si", 0.3989, 0.9964, 0.4968], ["O", 0.7181, 0.1255, 0.5359], ["O", 0.1918, 0.7427, 0.4716], ["O", 0.0053, 0.7244, 0.5301], ["O", 0.0635, 0.314, 0.4982], ["O", 0.3907, 0.3537, 0.9805], ["Si", 0.1381, 0.0019, 0.7741], ["Si", 0.994, 0.2257, 0.4672], ["Si", 0.9744, 0.8695, 0.7096], ["Si", 0.9018, 0.9706, 0.5016], ["N", 0.5671, 0.925, 0.609], ["N", 0.4965, 0.758, 0.8272], ["Si", 0.9273, 0.6015, 0.5201], ["Si", 0.589, 0.8824, 0.8168], ["N", 0.7082, 0.8618, 0.8546], ["Si", 0.621, 0.8, 0.5876], ["Si", 0.411, 0.2673, 0.4991], ["O", 0.7364, 0.9763, 0.932], ["Si", 0.8886, 0.9921, 0.9249], ["O", 0.349, 0.1965, 0.7212], ["O", 0.9141, 0.1311, 0.9391], ["O", 0.4388, 0.4046, 0.9014], ["N", 0.1483, 0.1556, 0.7671], ["O", 0.7844, 0.6217, 0.5234], ["Si", 0.2883, 0.3247, 0.7092], ["Si", 0.6517, 0.0211, 0.6358], ["Si", 0.1996, 0.7648, 0.9129], ["O", 0.7612, 0.9403, 0.4908], ["Si", 0.2173, 0.2399, 0.8756], ["O", 0.2689, 0.5185, 0.9511], ["Si", 0.705, 0.9928, 0.7287], ["O", 0.7986, 0.0038, 0.6224], ["O", 0.3909, 0.1771, 0.798], ["O", 0.07, 0.3842, 0.7808], ["O", 0.1424, 0.3138, 0.7078], ["Si", 0.988, 0.6291, 0.8699], ["N", 0.8261, 0.8995, 0.7179], ["O", 0.3889, 0.9183, 0.4537], ["N", 0.6162, 0.6297, 0.4629], ["O", 0.1728, 0.5896, 0.7193], ["O", 0.5127, 0.9995, 0.8313], ["N", 0.4829, 0.3793, 0.4723], ["O", 0.9468, 0.8993, 0.9564], ["O", 0.9692, 0.485, 0.5464], ["N", 0.9905, 0.886, 0.4696], ["Si", 0.0507, 0.7438, 0.4822], ["Si", 0.84, 0.2555, 0.9299], ["Si", 0.4436, 0.1245, 0.8408], ["O", 0.2724, 0.1374, 0.5851], ["O", 0.7977, 0.3325, 0.6649], ["O", 0.337, 0.3563, 0.6653], ["O", 0.9344, 0.139, 0.8105], ["O", 0.7169, 0.5149, 0.9434], ["N", 0.3263, 0.1229, 0.8748], ["Si", 0.4223, 0.4234, 0.6334], ["O", 0.4029, 0.8765, 0.9794], ["O", 0.4223, 0.5694, 0.6417], ["O", 0.7605, 0.8202, 0.5734], ["Si", 0.6824, 0.3071, 0.6342], ["O", 0.0967, 0.6718, 0.8981], ["O", 0.7126, 0.7564, 0.9341], ["Si", 0.6629, 0.0487, 0.498], ["O", 0.0985, 0.6805, 0.6495], ["O", 0.0983, 0.1524, 0.4396], ["Si", 0.6292, 0.6384, 0.9411], ["O", 0.2094, 0.3462, 0.8425], ["O", 0.1759, 0.7706, 0.9618], ["O", 0.9142, 0.2532, 0.5518], ["O", 0.3811, 0.1349, 0.4794], ["Si", 0.0525, 0.6167, 0.6923], ["O", 0.5662, 0.6408, 0.9844], ["N", 0.5764, 0.4187, 0.6405], ["O", 0.3771, 0.6494, 0.7624], ["N", 0.1987, 0.8894, 0.6053], ["O", 0.5161, 0.266, 0.5347], ["Si", 0.7834, 0.8192, 0.7601], ["O", 0.6049, 0.1498, 0.9773]]}, "definitions": "The barrier for holes is the channel's valence edge less the insulator's, and that for electrons is the insulator's conduction edge less the channel's. By our own rule, the glass's valence edge passes over one filled level for every 20 anions, which in oxides usually puts it 0.2 to 0.7 eV under the highest, and with nitrogen can put it further. Its conduction edge passes over up to as many empty levels that are spread over fewer than ten atoms.", "run_times": ["r²SCAN and HSE06 on the channel's crystal in our DFT code (8 atoms): 49 s on 16 vCPUs (AMD EPYC).", "melt, quench and vibrations of the glass with PET-MAD, 6 runs (121 atoms): 1,526 to 1,768 s each on 4 vCPUs (Intel Xeon).", "r²SCAN relaxation of the glass in our DFT code, 6 runs (121 atoms): 119 to 493 s each on 16 vCPUs (AMD EPYC, Intel Xeon).", "levels of the glass in our DFT code, once with HSE06 and twice with dielectric-dependent PBE0, 6 runs (121 atoms): 172 to 542 s each on 16 vCPUs (AMD EPYC, Intel Xeon).", "melt and quench of the insulator on the channel with PET-MAD, 10 runs (243 atoms): 580 to 2,137 s each on 16 vCPUs (AMD EPYC, Intel Xeon).", "r²SCAN relaxation of the stack in our DFT code, 10 runs (243 atoms): 220 to 588 s each on 16 vCPUs (AMD EPYC, Intel Xeon)."]}